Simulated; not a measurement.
{"formula": "Ag2MgSnTe4", "space_group": "I-42m", "property": "lattice thermal conductivity", "of": {"temperature_K": 300}, "method": {"name": "the phonons' Boltzmann equation with three-phonon, four-phonon and isotope scattering, and wave-like tunnelling between branches, on forces from r²SCAN+rVV10", "program": "The DFT code, phono3py 4.13 and FourPhonon 1.3, with our own scripts for the force constants", "known_error": "In our test of r²SCAN near 300 K on 7 crystals with such strongly damped phonons, it was typically a factor of 1.4 from the measured value, and mostly too low."}, "notes": ["The crystal is taken as perfectly ordered, and any mixing of its elements on one kind of site, as in a solid solution, would usually lower the conductivity, and greatly if their masses differ widely.", "The conductivity is a mean over directions, for the perfect lattice as it is at 0 K, whether or not that survives to this temperature.", "The force constants were fitted to the forces in 140 randomly displaced supercells, with Born charges found by perturbation theory with r²SCAN.", "The strongest bonds set the cubic forces' share, which says little of a loosely held atom.", "The carriers' medians are weighted by the heat that each mode carries, and that of the free path needn't be the product of the other two. These medians follow whichever modes still carry the heat, so more scattering can raise them.", "Branches are counted from the lowest at each wavevector.", "The phonons' mesh has 1,210 wavevectors, and a listed mode's share of the heat is that of all its equivalent wavevectors together. The modes nearest Γ also stand for the longer waves that the mesh misses, so their shares, and those of the lowest frequencies, depend on the mesh. The four-phonon rates are sampled at random, so the lifetime and share of a mode that is scattered mostly that way can be far off.", "Tunnelling between branches is in the conductivity, and is left out of the shares of the heat and of the medians.", "The grains' walls are taken to scatter every phonon. The values by axis within one grain have the bulk crystal's tunnelling.", "Wavevectors q are in the reciprocal axes of the conventional cell.", "The values leave out spin–orbit coupling.", "The remaining notes are on the crystal's structure and ground state.", "The ground state's two gaps alone don't show whether spin–orbit coupling has inverted the bands.", "r²SCAN+rVV10 puts Cu's and Ag's filled d levels too high, so such a compound's gap is typically 0.6 to 1.1 eV too narrow, and can close.", "With spin–orbit coupling a gap in r²SCAN+rVV10 is usually too narrow, unless the bands are inverted, so it needn't be nearer the real one than the gap without."], "caution": "Some of these results are doubtful; see the notes after them.", "structure": {"cell": {"a": 6.396, "c": 12.93}, "sites": [["Ag", "4d", 0, 0.5, 0.25], ["Mg", "2a", 0, 0, 0], ["Sn", "2b", 0, 0, 0.5], ["Te", "8i", 0.2478, 0.2478, 0.3726]], "relaxed_in": "r²SCAN+rVV10", "starting_structure": "a calculated one, made by putting other elements into a structure from the Materials Project or the Crystallography Open Database and relaxing it with the learned potential PET-OMat"}, "values": {"conductivity_W_per_m_K": 0.99, "conductivity_by_axis_W_per_m_K": {"a": 1.1, "b": 1.1, "c": 0.84}, "isotopically_pure_conductivity_W_per_m_K": 1.0, "conductivity_in_100_nm_grains_W_per_m_K": 0.71, "conductivity_by_axis_within_one_100_nm_grain_W_per_m_K": {"a": 0.79, "b": 0.79, "c": 0.56}, "frequency_below_which_heat_is_carried_in_100_nm_grains_cm-1": {"50%": 30, "90%": 74}, "percent_of_heat_by_the_lowest_three_branches_in_100_nm_grains": 51, "lattice_thermal_diffusivity_mm2_per_s": 0.82, "isochoric_heat_capacity_MJ_per_m3_K": 1.21, "heat_carriers": {"median_free_path_nm": 26, "median_speed_km_per_s": 1.3, "median_lifetime_ps": 15, "percent_of_heat_capacity_that_carries_half_the_heat": 0.78}, "frequency_below_which_heat_is_carried_cm-1": {"50%": 21, "90%": 64}, "percent_of_heat_by_frequency_cm-1": {"0 to 10": 16, "10 to 20": 30, "20 to 30": 17, "30 to 40": 12, "40 to 50": 8, "50 to 60": 5, "60 to 70": 3, "70 to 80": 3, "80 to 90": 2, "over 90": 4}, "percent_of_heat_by_branch": {"1": 23, "2": 26, "3": 15, "4": 4, "5": 6, "6": 6, "7 to 24": 20}, "modes_that_carry_the_most_heat": [{"branch": 3, "at": "q = (1/11, 0, 0)", "equivalent_wavevectors": 4, "frequency_cm-1": 14, "speed_km_per_s": 3.0, "lifetime_ps": 49, "percent_of_heat": 4.4}, {"branch": 2, "at": "q = (1/11, 0, 0)", "equivalent_wavevectors": 4, "frequency_cm-1": 8, "speed_km_per_s": 1.7, "lifetime_ps": 140, "percent_of_heat": 4.0}, {"branch": 1, "at": "q = (1/11, 0, 1/5)", "equivalent_wavevectors": 8, "frequency_cm-1": 8, "speed_km_per_s": 1.1, "lifetime_ps": 170, "percent_of_heat": 3.9}, {"branch": 1, "at": "q = (1/11, 0, 0)", "equivalent_wavevectors": 4, "frequency_cm-1": 8, "speed_km_per_s": 1.6, "lifetime_ps": 150, "percent_of_heat": 3.8}, {"branch": 3, "at": "q = (0, 0, 1/5)", "equivalent_wavevectors": 2, "frequency_cm-1": 16, "speed_km_per_s": 3.1, "lifetime_ps": 54, "percent_of_heat": 3.0}, {"branch": 2, "at": "q = (1/11, 0, 1/5)", "equivalent_wavevectors": 8, "frequency_cm-1": 13, "speed_km_per_s": 1.6, "lifetime_ps": 52, "percent_of_heat": 2.4}, {"branch": 2, "at": "q = (1/11, 1/11, 1/5)", "equivalent_wavevectors": 8, "frequency_cm-1": 11, "speed_km_per_s": 1.2, "lifetime_ps": 84, "percent_of_heat": 2.1}, {"branch": 2, "at": "q = (1/11, 1/11, 0)", "equivalent_wavevectors": 4, "frequency_cm-1": 13, "speed_km_per_s": 1.8, "lifetime_ps": 70, "percent_of_heat": 2.1}], "heat_capacity_weighted_anharmonic_linewidth_percent_of_frequency": 5.0, "cubic_forces_at_classical_thermal_displacements_percent_of_harmonic": 24, "four_phonon_percent_of_heat_carrying_phonons_scattering": 33, "tunnelling_percent_of_conductivity": 9}, "ground_state": {"method": "r²SCAN+rVV10", "program": "dft", "energy_above_hull_meV_per_atom": 42, "magnetic_order": "none"}, "notes_on_the_results": {"notes": ["The conductivity would be 50% higher without four-phonon scattering, and 1% lower in the relaxation-time approximation.", "Our own correction for the longest sound waves, which phono3py's mesh samples poorly, gives 12% of the conductivity.", "Tunnelling isn't calculated again for the mean values without four-phonon scattering, with one isotope of each element and in grains, but is held at 0.09 W/(m K).", "By the fitted force constants, the lowest optical mode at Γ is 28 cm⁻¹, moving the atoms mostly perpendicular to c, with 52% of its kinetic energy on Te, 31% on Ag and 12% on Sn; and the lowest mode of the waves that double the cell, at the zone-boundary point q = (0, 0, 1), is 17 cm⁻¹, with 63% of its kinetic energy on Ag and 37% on Te. Under 40 cm⁻¹ the fit can be off by tens of cm⁻¹, and can hide a weak instability.", "At 300 K its phonons are strongly damped. Heat then also shifts their frequencies, which is left out, and can change the value by a third or more.", "A separate calculation of its harmonic spectrum, by frozen waves, found no imaginary mode at its own wavevectors.", "The remaining notes are on the crystal's structure and ground state.", "Another structure of this formula, one from Alexandria in space group I-4, lies 8 meV per atom below the crystal."]}, "run_times": {"this_property": ["Drawing of randomly displaced supercells: 2 s on 4 vCPUs (AMD EPYC).", "r²SCAN+rVV10 single point, 144 runs: from 13 s (24 atoms, 16 k-points) to 1.8 min (40 atoms, 32 k-points) on 16 vCPUs, summing to 73 min.", "r²SCAN DFPT permittivity and Born charges with their ground state (8 atoms, 147 k-points, further k-points of its own for the field's response): 4.0 min on 4 vCPUs (Intel Xeon Platinum 8375C).", "phono3py and FourPhonon, phonon Boltzmann transport with three-phonon scattering and randomly sampled four-phonon processes, after a fit of force constants to given forces (8 atoms, 1,210 three-phonon q-points): 3.5 min on 16 vCPUs (AMD EPYC).", "Together these used 21 vCPU-hours."]}}